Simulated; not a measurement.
{"formula": "Sb3O4F", "space_group": "P2_1/c", "property": "point defect", "of": {"defect": "F vacancy"}, "method": {"name": "r²SCAN supercell at one k-point, searched from several starting structures in PBEsol, corrected for its size, and set against HSE06's band edges", "program": "VASP 6.6.1, with our DFT code for the band edges and the permittivity, and pydefect 0.10.1 for the correction", "known_error": "Seven anion vacancies' levels were 0.6 eV from measured ones on average; formation energies were 0.5 eV off for Schottky and Frenkel pairs, nearly all in halides, and a like calculation of neutral oxygen vacancies was 0.8 eV off."}, "notes": ["The remaining notes are on the crystal's structure and ground state.", "The gap in r²SCAN is typically 20 to 30% too narrow, by our tests."], "caution": "Some of these results are doubtful; see the notes after them.", "structure": {"cell": {"a": 5.657, "b": 4.788, "c": 20.553, "beta": 94.27}, "sites": [["Sb", "4e", 0.1825, 0.0715, 0.0811], ["Sb", "4e", 0.2092, 0.0587, 0.7348], ["Sb", "4e", 0.3102, 0.5186, 0.9282], ["O", "4e", 0.1045, 0.1231, 0.6423], ["O", "4e", 0.0937, 0.6689, 0.7301], ["O", "4e", 0.1173, 0.6968, 0.4689], ["O", "4e", 0.3775, 0.1685, 0.5297], ["F", "4e", 0.3972, 0.6819, 0.3613]], "relaxed_in": "r²SCAN", "starting_structure": "a calculated one from the Materials Cloud three-dimensional crystals database, as copied in the data set Massive Atomic Diversity"}, "values": {"host_band_gap_eV": 3.99, "stable_charges": [1, 0, -1], "transition_levels": [{"charges": "+1/0", "above_valence_band_eV": 2.65, "below_conduction_band_eV": 1.34}, {"charges": "0/-1", "above_valence_band_eV": 2.7, "below_conduction_band_eV": 1.29}], "formation_energy_with_fermi_level_at_valence_band_top_eV": {"+1": -1.28, "0": 1.37, "-1": 4.07}, "formation_energy_with_fermi_level_in_mid_gap_eV": 0.71, "growth_for_these_energies": {"favours_the_defect": "most", "chemical_potentials_from_elements_at_0_K_eV": {"F": -3.43}, "in_equilibrium_with": ["elemental Sb", "solid Sb₂O₃ from the Materials Project"]}, "opposite_growth": {"chemical_potentials_from_elements_at_0_K_eV": {"F": -3.14}, "in_equilibrium_with": ["solid SbOF from the Materials Project", "solid SbO₂ from the Materials Project"], "adds_to_formation_energy_eV": 0.29}, "unpaired_electrons": {"+1": 0, "0": 1, "-1": 0}, "capture_of_a_carrier": {"charge_before": 0, "captures": "hole", "zero_phonon_line_eV": 2.65, "relaxation_energy_eV": 1.37, "mean_phonon_energy_meV": 40, "huang_rhys_factor": null, "classical_barrier_to_nonradiative_capture_eV": 0.3, "emission_peak_if_radiative_eV": 1.28, "emission_width_at_300_K_eV": 0.69}}, "ground_state": {"method": "r²SCAN", "program": "our DFT code", "energy_above_hull_meV_per_atom": 0, "magnetic_order": "none"}, "notes_on_the_results": {"notes": ["Charges from +1 to −1 were calculated, in a supercell of 128 atoms whose images lie 11.1 Å apart. There, at one mean-value k-point, away from Γ, VASP relaxed five defect structures with PBEsol, and then, with r²SCAN, the best at each charge that the defect held. A relaxation stops, often at its first step in the second functional, once it is predicted to gain under 4 meV more in the first or 8 meV in the second, and that gain is counted. One that runs out of steps may have up to 50 meV left. The size correction (after Kumagai and Oba) uses a static permittivity taken as 9.3 to 13.9 by axis. In our DFT code's perturbation theory with r²SCAN a polar vibration is too near zero in frequency to fix the permittivity, and that vibration is taken as real and very soft.", "Aligned by the mean electrostatic potential, HSE06's valence-band top lies 0.41 eV below r²SCAN's, and its conduction-band bottom 0.27 eV above r²SCAN's, whose gap is 3.31 eV with the supercell's settings. These values leave out spin–orbit coupling, which narrows the ground state's gap by 0.03 eV. Unless it is said below, a deep level stays put while those edges move, so its depth changes by that edge's shift.", "At a charge of +1, its nearest Sb (at first 2.07 Å away) moves about 0.3 Å outwards. At a charge of 0, with one unpaired electron and 57% of the atoms' spin on one Sb, its nearest Sb (at first 2.07 Å away) moves about 0.15 Å inwards. At a charge of −1, its nearest Sb (at first 2.07 Å away) moves about 0.65 Å inwards.", "At a charge of 0 the defect can capture a hole from the valence-band top, which frees 2.65 eV. The atoms then move, by 8.4 amu^½ Å in mass-weighted distance, and give 1.37 eV to phonons, so the emission peaks at 1.28 eV. Of that relaxation, 0.20 eV is the correction for the cell's size, mostly for the ions' polarisation beyond it. The motion and its forces are only those within the cell. By the forces that set off that motion, the phonons' mean energy is 40 meV, and so the Huang–Rhys factor is 34. That makes the band 0.55 eV wide at half its height in the cold, and 0.69 eV at 300 K. The two states' parabolas cross 0.30 eV up, which is the classical barrier to capture without light. Any error in HSE06's gap passes into these energies. Stiff modes rule the phonons' mean energy, and far softer ones the atoms' motion, so that Huang–Rhys factor can't be trusted. In our tests in GaN, this method's emission peaks were 0.15 to 0.9 eV too low.", "F₂ and O₂ are taken as no richer than at 1000 K and 1 bar, and all else is at 0 K. With the Fermi level less than 1.28 eV above the valence-band top its energy is below zero, so it would form until it had pushed the Fermi level back.", "The charge 0 is stable by only 0.02 eV, which is within this method's error, so it may not be stable at all. HSE06 often makes so wide a gap too narrow, by a few tenths of an eV or, in the widest, by over 2 eV, so levels may lie further from one edge or both than is given, and one just inside the true gap may be missed. The edges' error also passes into the formation energies of charged states, and of those with a shallow or localised carrier."]}, "run_times": {"this_property": ["Our DFT code, r²SCAN single point (32 atoms, 16 k-points): 14 s on 4 vCPUs (AMD EPYC).", "Our DFT code, HSE06 single point with band energies (32 atoms, 12 k-points, bands at 2 k-points): 3.1 min on 16 vCPUs (AMD EPYC).", "Our DFT code, r²SCAN single point with band energies (32 atoms, 36 k-points, bands at 4 k-points): 14 s on 16 vCPUs (AMD EPYC).", "Our DFT code, r²SCAN DFPT Γ-point phonons, permittivity and Born charges with their ground state (32 atoms, 16 k-points, further k-points of its own for the field's response): 1.8 min on 16 vCPUs (AMD EPYC).", "pydefect, finite-size charge corrections, 6 runs: 2 to 5 s each on 4 vCPUs, summing to 20 s.", "Its runs, timed or not, include those on the perfect crystal, and any on an element, but not those behind its hull of competing phases."]}}